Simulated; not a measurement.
{"formula": "Zr6VTe2", "space_group": "P-62m", "property": "magnetic moments under pressure", "method": {"name": "r²SCAN, from cells of slightly less and more volume with the shape and atoms relaxed, at 0 K", "program": "dft", "known_error": "In our tests of r²SCAN on three strongly magnetic metals, the net moment's fall with pressure was within 12% of the measured one in two of them, but three times too small in YFe₂, and in 29 crystals whose d ln m/d ln V was 1 or more, another meta-GGA found no magnetic order in half, and typically differed by a factor of two in the rest."}, "notes": ["The values leave out spin–orbit coupling."], "caution": "The crystal's structure or ground state is in some doubt; see the notes after the results.", "values": {"log_moment_slope_with_log_volume": 3.41, "hydrostatic_bulk_modulus_GPa": 106}, "structure": {"cell": {"a": 7.776, "c": 3.755}, "sites": [["Zr", "3f", 0.4081, 0, 0], ["Zr", "3g", 0.7554, 0, 0.5], ["V", "1a", 0, 0, 0], ["Te", "2d", "1/3", "2/3", 0.5]], "relaxed_in": "r²SCAN", "starting_structure": "a guess, made by putting other elements into another crystal's structure, and relaxing or resizing it with learned potentials"}, "ground_state": {"method": "r²SCAN", "program": "dft", "energy_above_hull_meV_per_atom": 15, "magnetic_order": "antiferromagnetic"}, "notes_on_the_results": {"notes": ["With 2% less and more volume (steps of 0.02 in ln V), and the shape and atoms relaxed, in the same magnetic order, the pressure changes by +2.21 and −2.04 GPa, which is a bulk modulus of 106 GPa. Each 1% of volume changes a by 0.25% and c by 0.49%.", "The integral of the spin density's size, which is 0.31 μB per atom, changes by −7.22% when squeezed and by +6.44% when stretched, so d ln m/d ln V is 3.41.", "The remaining notes are on the crystal's structure and ground state.", "Only some starts reach its moments, and DFT often gives such a metal moments that the real one lacks, so this one's may not be real."]}, "run_times": {"this_property": ["r²SCAN relaxation in a fixed cell, 5 runs (18 atoms, 7×7×7 k-mesh, spin-polarised): from 79 s (3 steps) to 2.1 min (4 steps) on 16 vCPUs (AMD EPYC), summing to 8.0 min."]}}